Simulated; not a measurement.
{"material": "amorphous Ge₃₄As₁₅Se₅₁", "nominal_atomic_percent": {"As": 15.0, "Ge": 34.0, "Se": 51.0}, "how_its_cells_were_made": "A learned potential (a NEP) cooled 6 melts of about 100 atoms (starting temperature 1200 K) at 0.7 K/ps, under 0.3 GPa, and another, PET-MAD, annealed them. VASP, in r²SCAN+rVV10 without spin, then relaxed each glass's atoms and volume at 0 K. The melts were cooled under a load, which was chosen to bring six trial glasses near their measured densities. So fast a quench leaves more disorder than a real glass has, and the composition may really crystallise or unmix.", "cells": 6, "density": {"method": "The volume that VASP's r²SCAN+rVV10 gave after the learned potential's quench.", "known_error": "It was about 4% under the measured density in 32 chalcogenide glasses and films.", "g_per_cm3": 4.54}, "thermal_conductivity": {"method": "Calculated by the harmonic theory of Allen and Feldman, in r²SCAN+rVV10 without spin, by our plane-wave PAW DFT code. That relaxed each cell's atoms again at its volume, to 0.003 eV/Å, and found its force constants by perturbation theory, at 300 eV and Γ. They were interpolated to 4×4×4 wavevectors, with the long-ranged forces of the Born charges. A mode's diffusivity sums its couplings to the others by the heat flux, and we gave that sum's delta function a Gaussian's standard deviation of 0.41 to 0.45 meV, which is four spacings of the lower half of the modes. The modes have Bose–Einstein statistics, and the structure is frozen at every temperature. Anharmonicity, the long free paths of sound waves, any electrons' heat and a film's interfaces are left out.", "known_error": "It usually reads low, and it failed its check on changes. For about 35 chalcogenide glasses and films at room temperature, it gave a median of about 0.75 of the measured value, and 0.6 to 1.15 for eight in ten. Most bulk selenides read about 0.7, as did Ge₂Sb₂Te₅, the best-measured film, while one laboratory's films and two Te-rich glasses mostly read high. It followed the changes among bulk Ge–Ga–Se glasses, but among like tellurides it did worse than assuming none. Other temperatures are unchecked, and many such glasses soften or crystallise below 600 K.", "numerical_tests": "In tests on about ten chalcogenide cells, another k-point moved the value at 300 K by up to 4%, and the recommended 500 eV by about 1% at most. Leaving out the Born charges' forces lowered it by 2 to 6%. VASP's force constants, with our own sum, gave 7% more in one cell. Twice the atoms moved GeSe₂'s by −1 ± 3%.", "at_300_k_w_per_m_k": 0.168, "its_standard_error_over_the_cells": 0.003, "by_cell_at_300_k_w_per_m_k": {"1": 0.168, "2": 0.174, "3": 0.161, "4": 0.161, "5": 0.164, "6": 0.178}, "thermal_diffusivity_at_300_k_mm2_per_s": 0.119, "by_temperature_w_per_m_k": {"100 K": 0.148, "150 K": 0.159, "200 K": 0.164, "250 K": 0.166, "300 K": 0.168, "400 K": 0.169, "500 K": 0.17, "600 K": 0.17}}, "minimum_thermal_conductivity": {"method": "Cahill and Pohl's formula, for comparison, with the speeds of sound from Voigt's averages of VASP's r²SCAN+rVV10 elastic constants. For those a learned potential proposed how the ions follow a strain.", "known_error": "It reads high. For about 35 chalcogenides, the value at 300 K was a median 1.3 times the measured one, and 1.1 to 2.1 for eight in ten. Such cells' Young's moduli average about 14% under the measured ones, so the speeds are probably a little low.", "longitudinal_and_transverse_speeds_km_per_s": [2.59, 1.42], "at_300_k_w_per_m_k": 0.32, "at_high_temperature_w_per_m_k": 0.33}, "thermodynamics": {"method": "Our harmonic sums over the same r²SCAN+rVV10 modes of our DFT code, at constant volume.", "known_error": "They weren't checked against measurements. They leave out anharmonicity, expansion, the glass transition and the configurational entropy.", "heat_capacity_j_per_g_k": {"100 K": 0.221, "150 K": 0.267, "200 K": 0.29, "250 K": 0.302, "300 K": 0.309, "400 K": 0.317, "500 K": 0.321, "600 K": 0.323}, "vibrational_entropy_at_300_k_j_per_k_and_mole_of_atoms": 39.3, "zero_point_energy_mev_per_atom": 28.0}, "vibrations": {"method": "Our sums over the same harmonic r²SCAN+rVV10 modes and Allen–Feldman diffusivities of our DFT code, with the cells pooled. A participation ratio is 1 where all atoms share a mode's energy equally.", "known_error": "They weren't checked against measurements. In four cells of various glasses, VASP's wavenumbers agreed within about 5 cm⁻¹ (root mean square). So small a cell describes the lowest band poorly, and overstates a localised mode's participation ratio.", "columns": ["per cent of the modes", "their mean diffusivity in mm²/s", "per cent of the conductivity at 300 K", "their mean participation ratio at Γ", "per cent of the infrared intensity at Γ, by the Born charges of every cell"], "by_wavenumber_per_cm": {"0 to 20": [1.4, 0.652, 8.2, 0.29, 0.1], "20 to 40": [6.7, 0.346, 20.6, 0.46, 0.7], "40 to 60": [9.6, 0.238, 20.2, 0.47, 1.4], "60 to 80": [10.6, 0.181, 16.8, 0.46, 2.5], "80 to 100": [10.7, 0.134, 12.6, 0.45, 3.4], "100 to 120": [8.2, 0.102, 7.3, 0.42, 3.4], "120 to 140": [5.3, 0.065, 3.0, 0.31, 3.4], "140 to 160": [3.6, 0.029, 0.9, 0.14, 5.0], "160 to 180": [3.9, 0.029, 1.0, 0.15, 6.4], "180 to 200": [5.5, 0.027, 1.2, 0.15, 7.5], "200 to 220": [5.4, 0.024, 1.1, 0.15, 10.6], "220 to 240": [6.2, 0.03, 1.5, 0.16, 14.8], "240 to 260": [7.5, 0.042, 2.5, 0.21, 18.0], "260 to 280": [6.9, 0.034, 1.8, 0.18, 10.6], "280 to 300": [5.6, 0.024, 1.0, 0.12, 7.8], "300 to 320": [2.7, 0.017, 0.4, 0.08, 4.2], "320 to 340": [0.1, 0.001, 0.0, 0.03, 0.2]}}, "dielectric_response": {"method": "Perturbation theory in r²SCAN+rVV10 by our DFT code, on one shifted k-point, with the ions' part from the harmonic modes at Γ. One soft mode can dominate that part in a cell, so these are medians over every cell.", "known_error": "These weren't checked against measurements, and defect levels in a quenched cell's gap can inflate them. In 99 chalcogenide cells the electronic constant was a median 6% above that of a method in VASP, and the static one 9%. In cells 1 and 3, the program warned that the k-points may be too few for this response.", "electronic_dielectric_constant": 9.0, "static_dielectric_constant": 13.7, "mean_born_charges_e": {"As": 0.39, "Ge": 2.13, "Se": -1.52}}, "run_times": ["r²SCAN+rVV10 relaxation, perturbation theory with a field and Allen–Feldman sums in our DFT code, 6 runs (96 to 104 atoms): 702 to 1,200 s each on 16 vCPUs (AMD EPYC)."]}